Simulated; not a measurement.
{"formula": "La2NiIr3Ge4", "space_group": "P-4m2", "property": "orbital make-up of the electronic states", "method": {"name": "r²SCAN, with Löwdin's projections of the states", "program": "our DFT code", "known_error": "In our tests on 61 crystals, our DFT code and VASP agreed within 0.05 eV on a centre and 1 point on a share nine times in ten, but another choice of orbitals often changes a share by 10 to 60% of itself, and typically moves a centre by 0.1 eV, or by 0.3 for an early metal's d and 0.7 for a metal's p."}, "notes": ["Our DFT code projects the states on free atoms' orbitals, made orthogonal by Löwdin's method, and our own script averages over energy, so counts and shares are approximate.", "A shell's centre is the mean energy of the middle 80% of its filled states, over all its element's atoms, and its marks are the means around their 10% and 90% points. Its count includes its share of the bonds, so a formally empty shell has one too.", "Energies are from the Fermi level, and states are counted down to −12 eV, or −17 for La 5d, Ge 4s and Ge 4p. A shell may have gaps between its marks, so its centre is a mean and needn't be a level. Weight in a distant band can pull a mark far out, and the centre too.", "Densities of states are of both spins, and are converged to about 5%, except beside narrow peaks and in dips. Those at the Fermi level are averaged over about 0.1 eV, so beside a steep edge they take in its tail.", "The rest of the states lies in shells that aren't named, such as most elements' outer s, or in no orbital, as between the atoms. Most metals' empty p shells aren't projected on, so their neighbours' counts and shares take in part of that weight.", "The d shell of La is wide enough to take in part of the neighbours' states, so its weight in the filled states and at the Fermi level can be too high.", "The f shell of La is empty in the free atom, so its count is mixed in from other states, and its weight in the filled states and at the Fermi level depends much on the projection.", "These states are calculated without spin–orbit coupling, which would split Ir 5d."], "caution": "The crystal's structure or ground state is in some doubt; see the notes after the results.", "structure": {"cell": {"a": 4.29, "c": 10.066}, "sites": [["La", "2g", 0, 0.5, 0.2534], ["Ni", "1a", 0, 0, 0], ["Ir", "1b", 0.5, 0.5, 0], ["Ir", "2g", 0, 0.5, 0.6277], ["Ge", "1c", 0.5, 0.5, 0.5], ["Ge", "1d", 0, 0, 0.5], ["Ge", "2g", 0, 0.5, 0.8737]], "relaxed_in": "r²SCAN", "starting_structure": "a calculated one from the Alexandria database"}, "values": {"filled_shells": {"La 5d": {"electrons_per_atom": 2.2, "centre_eV": -2.84, "lower_mark_eV": -8.3, "upper_mark_eV": -0.3}, "La 4f": {"electrons_per_atom": 0.2, "centre_eV": -1.93, "lower_mark_eV": -5.2, "upper_mark_eV": -0.2}, "Ni 3d": {"electrons_per_atom": 8.8, "centre_eV": -2.12, "lower_mark_eV": -3.4, "upper_mark_eV": -1.2}, "Ir 5d": {"electrons_per_atom": 8.1, "centre_eV": -2.93, "lower_mark_eV": -5.1, "upper_mark_eV": -1.1}, "Ge 4s": {"electrons_per_atom": 1.4, "centre_eV": -9.25, "lower_mark_eV": -10.8, "upper_mark_eV": -4.1}, "Ge 4p": {"electrons_per_atom": 2.8, "centre_eV": -3.73, "lower_mark_eV": -6.9, "upper_mark_eV": -0.7}}, "states_at_the_fermi_level_per_eV_per_atom": 0.52, "mean_states_per_eV_per_atom_in_ranges_from_the_fermi_level": {"−1.5 to 0 eV": 0.6, "−0.3 to 0 eV": 0.65, "0 to 0.3 eV": 0.53, "0 to 1.5 eV": 0.45}, "shares_at_the_fermi_level_percent": {"Ir 5d": 28, "Ge 4p": 27, "La 5d": 23, "Ni 3d": 10, "La 4f": 3, "Ge 4s": 3, "the rest": 7}, "states_at_the_fermi_level_per_eV_per_atom_of_its_element": {"La 5d": 0.61, "La 4f": 0.079, "Ni 3d": 0.5, "Ir 5d": 0.49, "Ge 4s": 0.034, "Ge 4p": 0.35}}, "ground_state": {"method": "r²SCAN", "program": "our DFT code", "energy_above_hull_meV_per_atom": 52, "magnetic_order": "antiferromagnetic", "kind_of_order_is_decided_in_this_method": false}, "notes_on_the_results": {"notes": ["Within 1.5 eV of the Fermi level the density of states, per eV and atom and averaged over about 0.1 eV, is highest (0.85) at the lower end of that range. Within 1.5 eV of the Fermi level it is lowest (0.27) at +1.45 eV.", "The remaining notes are on the crystal's structure and ground state.", "The magnetic order is undecided, since the lowest states are too close to rank with confidence. DFT often gives a metal weak moments that the real one lacks, so this one's may not be real."]}, "run_times": {"this_property": ["Our DFT code, r²SCAN single point with density of states (20 atoms, 192 k-points, 900-point k-mesh for the density of states, spin-polarised): 2.3 min on 16 vCPUs (AMD EPYC)."]}}